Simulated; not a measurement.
{"formula": "K2SrUCl8", "space_group": "P2/m", "property": "refractive index and optical absorption", "method": {"name": "r²SCAN+U by independent particles, moved to HSE06's gap, without excitons, local fields, phonons or spin–orbit coupling", "program": "dft", "known_error": "We have no test on magnets, and in our tests on 54 other crystals with direct gaps over 1.2 eV, it missed the refractive index measured below the gap by 3% on average."}, "notes": ["In a magnet one shift for all transitions is crude, and those within an ion's own shell, which colour many such crystals, are missing. With uranium, spin–orbit coupling could lower the edge by anything from almost nothing to about 1.2 eV, and no value from this spectrum is corrected for that. If p, d or f levels of uranium form a band edge, spin–orbit coupling mixes them, which can brighten a weak or forbidden transition, though not one that parity forbids, and can shrink the spread between polarisations. r²SCAN+U misplaces the f levels of uranium, so the transitions from or to them are unreliable.", "Spin–orbit coupling, which is left out, splits a partly filled f shell, and may change the gap and this spectrum markedly.", "The onsets share the error of HSE06's gap. We have no test on such magnets, and in our tests on four magnetic dioxides of actinides HSE06 missed the measured gap by 0.3 eV on average.", "Coordinates of k are in the reciprocal axes of the conventional cell.", "The remaining notes are on the crystal's structure and ground state.", "The ground state's moments on uranium are the spins alone, without the orbital moments that spin–orbit coupling brings. The real moments on uranium, and their order, may be quite different, or they may vanish.", "In our tests on UO₂, CeO₂ and CeF₃, the gap in r²SCAN+U was about 1 to 3 eV too narrow (against the measured gaps in Chen and Kaltsoyannis, J. Phys. Chem. C 126, 11426, 2022; Lukens et al., Chemical Science, 2023; and Itoh et al., Journal of Luminescence, 2009).", "With spin–orbit coupling a gap in r²SCAN+U is usually too narrow, so it needn't be nearer the real one than the gap without.", "r²SCAN+U can choose the wrong magnetic order, or give one to a crystal that really has none."], "caution": "Some of these results are doubtful; see the notes after them.", "structure": {"cell": {"a": 7.064, "b": 8.853, "c": 6.611, "beta": 92.88}, "sites": [["K", "2i", 0, 0.2464, 0], ["Sr", "1g", 0.5, 0, 0.5], ["U", "1h", 0.5, 0.5, 0.5], ["Cl", "2m", 0.2554, 0, 0.1584], ["Cl", "2n", 0.2808, 0.5, 0.1702], ["Cl", "4o", 0.2882, 0.2779, 0.6393]], "relaxed_in": "r²SCAN+U (U = 1 eV on uranium)", "starting_structure": "a calculated one from the Alexandria database"}, "values": {"refractive_index_at_long_wavelengths": 1.61, "electronic_permittivity": 2.59, "refractive_index_at_589_nm": 1.63, "refractive_index_at_589_nm_by_polarisation": {"at 38° from a": 1.6, "along b": 1.64, "at 41° from c": 1.65}, "birefringence_at_long_wavelengths": 0.045, "birefringence_at_589_nm": 0.049, "abbe_number": 36, "onset_of_direct_absorption_at_1_per_μm_eV": 3.98, "onset_above_band_gap_eV": 0.8, "onset_of_direct_absorption_at_10_per_μm_eV": 5.16, "direct_absorption_at_589_nm_per_μm": 0, "efficiency_of_an_ideal_solar_cell_0.5_μm_thick_by_direct_absorption_percent": 0.3}, "ground_state": {"method": "r²SCAN+U", "program": "dft", "energy_above_hull_meV_per_atom": 70, "magnetic_order": "ferromagnetic", "kind_of_order_is_decided_in_this_method": false}, "notes_on_the_results": {"notes": ["Every transition is moved up by 1.29 eV, which makes the least direct gap 3.19 eV, as in HSE06. That is also its band gap, to within 0.02 eV.", "The transition across r²SCAN+U's least direct gap, at the zone-boundary point k = (0, 0.5, 0.5), is forbidden or nearly so: its Kane energy 2|p|²/m is under 0.01 eV. The first transition at that point whose mean Kane energy is 1 eV or more lies 2.67 eV higher.", "Direct absorption that is under 1 per μm, but can still matter in a thick piece, begins at the least direct gap of 3.19 eV.", "Some polarisation reaches 1 per μm at 3.67 eV, but from 3.74 to 3.95 eV none does, and only at 4.00 eV do they all. The first polarisation lies along b and the last at 38° from c, 90° apart. In between, the strongest absorption falls back to 0.08 per μm, at 3.88 eV.", "Up to 10 eV, the mean ε₂, smoothed by 0.1 eV, has 6 peaks, of which the lowest in energy and the most prominent are 0.39 at 4.7 eV, 1.2 at 5.9 eV, 1.3 at 6.7 eV and 2.7 at 7.9 eV.", "Sunlight (AM1.5G) offers 1.1 mA/cm² above the band gap of 3.17 eV, of which a film 500 nm thick on a mirror, with no reflection at its front, absorbs 0.1. With only the radiative loss of a perfect absorber with that gap, a film's efficiency would be 0.3%.", "A weaker band lies below the main absorption, and the onset at 1 per μm may be either's.", "The remaining notes are on the crystal's structure and ground state.", "The magnetic order is undecided, since the lowest states are too close to rank with confidence."]}, "run_times": {"this_property": ["HSE06 single point with band energies, 2 runs (12 atoms, 24 k-points, bands at 7 k-points, spin-polarised): 16 to 20 min each on 16 vCPUs (Intel Xeon).", "PBEsol+U single point, 2 runs (12 atoms, 8 k-points, spin-polarised): 20 s to 2.7 min each on 4 vCPUs (Intel Xeon).", "PBEsol+U search for the lowest filling of the orbitals (12 atoms, 8 k-points, spin-polarised, light settings): 3.9 min on 4 vCPUs (Intel Xeon).", "r²SCAN+U single point with independent-particle optics, 2 runs (12 atoms, 96 k-points, spin-polarised): 74 s (1 k-point for the optics, 42 empty bands) and 11 min (88 empty bands, k·p interpolation between the k-points) on 16 vCPUs (Intel Xeon).", "Together these used 13 vCPU-hours."]}}